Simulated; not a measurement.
{"step": "H2* → 2 H*", "covered_by": "acac*, 4 in the cell, or 2.4 a nm²", "abbreviations": {"acac": "acetylacetonate, C5H7O2"}, "face": "Mo(321)", "about": "Part of a network of reactions for the thermal atomic layer deposition of Mo on itself. The slab was cut from the crystal at rev-vdW-DF2's lattice (a = 3.149 Å), and is 8.2 Å thick, with its lowest 45% of atoms held. It has narrow (110) terraces, between close-packed steps. In rev-vdW-DF2's tests of this slab with Cl, CO and an adatom, a finer k-mesh than the energies' moved an energy of adsorption by up to 0.02 eV (0.9%), a wider cell (where the site was the same) by 0.010 eV (0.5%), and more held layers by 0.007 eV (0.4%), where the percentages are of those energies' mean size.", "method": "Plane-wave PAW DFT in our DFT code. rev-vdW-DF2 made the structures and vibrations, from starts that learned potentials proposed, and r²SCAN+rVV10, optB88-vdW and RPBE are single points on those structures. optB88-vdW is close kin to rev-vdW-DF2, so their agreement shows little. RPBE has no dispersion, so it binds large fragments too weakly, to the slab and to each other. A star marks what is adsorbed. Energies are electronic, with no zero-point energy unless they say so. PET-MAD ran with D3 dispersion. The slab is Mo99, with its lowest 45 atoms held, in a cell of 1.67 nm² by 27.5 Å, with a dipole correction. Its k-mesh is 2×2 shifted for structures and 2×2 shifted for energies, which are extrapolated from a Gaussian smearing of 0.2 eV. Each energy had a search for lower electronic states. rev-vdW-DF2's also tested for a magnet, and the other methods have spin only where it found one. In a bond or a structure the slab's atoms are marked (s) and the layer's (l), and z is from the slab's highest atom under the layer alone. Atoms count as bonded within 1.22 times the sum of their covalent radii plus 0.1 Å, and hollows of different stacking aren't told apart. Wavenumbers are with the slab held still, so by the reduced mass the stretch of a bond to one of its atoms is too low, by up to about half where that atom is much the lighter. The layer is held still too, so the stretch of a heavy atom's bond to one of its light atoms can be several times too low. The layer's copies are spectators, and whatever the equation names is added to them. Every structure has that same count, which stay whole on the slab but are arranged anew, and its energy is taken against the layer alone, as its own search arranged it, which needn't be the lowest way. What is added can squeeze the spectators into the rest of a small cell, which can cost more than on a wide face at this coverage. Only a metal atom that is added, bare or in a complex, may bond to spectators, and not if one of its ligands is their like. Any other bond to one counts as another species, and so as another step. Whether such a layer would form, or last at a process's temperature, isn't tested here. Each reactant and product is at its lowest found, in a cell of its own with the whole layer. But H2* was sought by landing the free molecule, so a lower form may lie behind a barrier. A path may pass through such a form, and the values still count from the given one.", "the_layer_alone_in_rev-vdW-DF2": {"copies_by_their_bonds": {"C to 1 Mo; C to 2 Mo (×2); O to 2 Mo (×2)": 2, "O to 2 Mo (×2)": 2}}, "search": "The learned potential PET-MAD began 18 scans and 40 guesses with the bonds half made, tried tops in 112 further arrangements of the spectators, and refined the lowest. DFT tried 3 of its lowest paths, and a lower one may exist. Moves between sites, of the spectators too, are taken to be faster than the step.", "known_errors": ["Against 15 barriers of small molecules on Ru, Rh, Ir and NiAl, derived from measurements (three are those of functionals that match molecular beams, one of them RPBE), the mean absolute error was 0.41 eV (46% of the mean size) in rev-vdW-DF2, 0.50 (55%) in r²SCAN+rVV10, 0.35 (39%) in optB88-vdW and 0.16 (18%) in RPBE. On average rev-vdW-DF2 put the 7 from the gas 0.56 eV (77%) too low, the 5 splittings on the surface 0.29 eV (31%) too low and the 3 recombinations 0.28 eV (22%) too high. In rev-vdW-DF2, 29 differences between them of over 0.2 eV (0.87 on average) were 58% off, and 86% had the right sign. So rev-vdW-DF2 missed our pass mark (0.2 eV and 25%, with differences under 50% off and 85% right in sign). RPBE met it. Trends between faces are barely tested. No measured case had a halogen, a precursor or a large ligand, or was on Mo or a silicide.", "That check is of clean faces. Among spectators only two values were checked, water's binding among O on Ru and CO's barrier to burning among O on Rh (with 0.44 of a layer, against the measured 0.5), and the mean absolute error was 0.18 eV (20% of the mean size) in rev-vdW-DF2, 0.33 (37%) in r²SCAN+rVV10, 0.18 (21%) in optB88-vdW and 0.27 (30%) in RPBE. These are too few for a pass.", "A lower arrangement may exist. A fragment that is no step's reactant has seldom had such a start.", "Of 161 random states and tops on covered faces, a search twice as long from another seed found one lower by over 0.1 eV for 29 (18%), by 1.12 eV at most, and only a higher one for 25. It found one for 1 of the 2 that had none.", "In 14 random cases with no spin in the narrower cells, VASP's r²SCAN+rVV10 gave the saddles' heights over their two ends within 0.008 eV of this program's on average (1.0% of their mean size), and 0.04 eV at worst."], "outcome": "The top is a saddle that was converged on DFT's forces, with a negative curvature along its mode. DFT relaxations from its two sides gave the structures before and after it. Those could stop at 0.05 eV/Å, so either may be a shelf and no true minimum.", "top_above_the_reactants_eV": {"covered": {"rev-vdW-DF2": 0.05, "r²SCAN+rVV10": 0.04, "optB88-vdW": 0.08, "RPBE": 0.07, "range": "0.04 eV, of values near zero (0.04 eV without RPBE)"}, "clean": {"rev-vdW-DF2": 0.04, "r²SCAN+rVV10": 0.01, "optB88-vdW": 0.05, "RPBE": 0.03}}, "top_above_the_free_molecule_eV": {"covered": {"rev-vdW-DF2": -0.33, "r²SCAN+rVV10": -0.43, "optB88-vdW": -0.26, "RPBE": -0.05, "range": "0.38 eV, 142% of their mean size (0.17 eV without RPBE)", "signs": "agree"}, "clean": {"rev-vdW-DF2": -0.4, "r²SCAN+rVV10": -0.56, "optB88-vdW": -0.35, "RPBE": -0.24}}, "top_above_the_products_eV": {"covered": {"rev-vdW-DF2": 1.19, "r²SCAN+rVV10": 1.37, "optB88-vdW": 1.21, "RPBE": 1.19, "range": "0.18 eV, 15% of their mean size (0.18 eV without RPBE)"}, "clean": {"rev-vdW-DF2": 1.13, "r²SCAN+rVV10": 1.23, "optB88-vdW": 1.15, "RPBE": 1.13}}, "reaction_energy_eV": {"covered": {"rev-vdW-DF2": -1.14, "r²SCAN+rVV10": -1.33, "optB88-vdW": -1.13, "RPBE": -1.12, "range": "0.21 eV, 18% of their mean size (0.20 eV without RPBE)", "signs": "agree"}, "clean": {"rev-vdW-DF2": -1.09, "r²SCAN+rVV10": -1.22, "optB88-vdW": -1.1, "RPBE": -1.1}}, "rise_of_the_top_from_the_clean_face_eV": {"rev-vdW-DF2": 0.08, "r²SCAN+rVV10": 0.13, "optB88-vdW": 0.09, "RPBE": 0.19, "range": "0.11 eV, 90% of their mean size (0.05 eV without RPBE)", "signs": "agree"}, "entrance": "PET-MAD pressed the molecule through the layer onto the slab and lifted it off in several ways, and DFT relaxed only the highest point of the lowest one or two, with the height of its centre held and springs that keep its bonds from stretching far, which can raise it. A point whose layer then moved by over 0.8 Å is passed over, so the easiest way in may be lower. It lay 5.8 Å from the slab, and at -0.04 eV against the free molecule in rev-vdW-DF2. So no clear barrier over the gas was seen, but the potential may hide one further in. The layer moved by up to 0.5 Å in that relaxation, so a point further in may lie higher.", "rates": {"about": "By transition-state theory, at kT/h over the highest in free energy of the top and the two sides, with no tunnelling, diffusion or count of equivalent paths. Where two fragments meet, a constant is per site, and is to be multiplied by both coverages. The adsorbate's atoms vibrate harmonically on a rigid slab, with imaginary modes and those under 50 cm⁻¹ raised to that, which understates the entropy of what is loosely bound. They leave out the layer's own vibrations and the entropy of its arrangements.", "°C": [200, 300, 400], "forward": {"rev-vdW-DF2_zero_point_change_to_the_top_eV": -0.09, "rev-vdW-DF2_prefactor_over_the_top_at_300_°C_per_s": "7.9e+12", "log10_rate_constant_per_s": {"rev-vdW-DF2": [13.0, 13.1, 13.1], "r²SCAN+rVV10": [13.0, 13.1, 13.1], "optB88-vdW": [13.0, 13.0, 13.0], "RPBE": [13.0, 13.1, 13.1], "range": [0.0, 0.1, 0.1], "range_without_RPBE": [0.0, 0.1, 0.1]}}, "backward": {"rev-vdW-DF2_zero_point_change_to_the_top_eV": -0.11, "rev-vdW-DF2_prefactor_over_the_top_at_300_°C_per_s": "2.2e+13", "log10_rate_constant_per_s": {"rev-vdW-DF2": [1.5, 3.7, 5.3], "r²SCAN+rVV10": [-0.5, 2.0, 3.9], "optB88-vdW": [1.6, 3.7, 5.2], "RPBE": [1.7, 3.9, 5.4], "range": [2.2, 1.9, 1.5], "range_without_RPBE": [2.1, 1.7, 1.4]}}, "from_the_gas": {"about": "Of an ideal gas that is trapped at every collision, and then either leaves or takes this step, on 15 sites a nm². It assumes a free way to where the path begins, which may be a ready hole in the layer, so the real chance may be orders of magnitude lower.", "collisions_per_site_and_s_at_10_Pa": [57000.0, 52000.0, 48000.0], "log10_chance_per_collision_if_the_way_in_is_free": {"rev-vdW-DF2": [0.0, 0.0, 0.0], "r²SCAN+rVV10": [0.0, 0.0, 0.0], "optB88-vdW": [0.0, 0.0, -0.1], "RPBE": [-0.7, -0.8, -0.8], "range": [0.7, 0.8, 0.8], "range_without_RPBE": [0.0, 0.0, 0.1]}}}, "in_rev-vdW-DF2": {"apart": {"H2*": "H to 1 Mo (×2)", "H*": "H to 2 Mo"}, "along_the_path": {"before": {"eV_against_the_top_on_the_structures_mesh": -0.05, "parting_H1–H2_Å": 0.88, "bonded": "H to 1 Mo (×2)"}, "top": {"eV_against_the_top_on_the_structures_mesh": 0.0, "parting_H1–H2_Å": 1.08, "bonded": "H to 1 Mo (×2)"}, "after": {"eV_against_the_top_on_the_structures_mesh": -1.13, "parting_H1–H2_Å": 2.75, "bonded": "H to 3 Mo (×2)"}}, "at_the_top": {"bonds_to_the_slab_Å": {"H1–Mo(s)": [1.81], "H2–Mo(s)": [1.83]}, "bader_charge_e": -0.36, "bader_charges_e": {"H1": -0.2, "H2": -0.16}, "work_function_eV": {"the_layer_alone": 3.15, "with_it": 3.15}, "wavenumbers_cm-1": "775i 232 319 483 1546 1660", "to_the_nearest_spectators_Å": ["H2–O(l) 2.97", "H1–H(l) 3.39", "H1–O(l) 3.46"], "structure_Å": "H1 0.00 0.00 0.84; H2 0.89 -0.31 0.33; Mo(s) -0.17 0.59 -0.86; O(l) 2.99 -2.05 1.52; H(l) -2.90 -1.23 2.08; O(l) -0.99 3.25 1.51"}}, "notes": ["Some of the clean face's values are from a cell of another width."], "doubts": ["Some of these results are doubtful; see the notes after them."], "notes_on_the_results": {"doubts": ["On PET-MAD 11 of 56 starts of H2* broke up, so it may split where it reaches the slab, as most of those starts put it in a ready hole in the layer. Its state is only the lowest that stayed whole.", "On PET-MAD 8 of 40 starts of H2* on the clean face broke up, so it may split as it lands. Its state is only the lowest that stayed whole."]}, "run_times": ["a search for a fragment's layers with the learned potential PET-MAD (225 atoms): 10,186 s on 16 vCPUs (AMD EPYC).", "anneals by molecular dynamics, and relaxations with a learned potential, and not DFT (155 atoms): 89 s on one shared H100.", "relaxations with a learned potential, and not DFT (155 atoms): 3 s on one shared H100.", "rev-vdW-DF2 relaxation of a slab in our DFT code, 4 runs (155 atoms): 337 to 502 s each on 16 vCPUs (AMD EPYC).", "rev-vdW-DF2 single point on a slab in our DFT code, with a search for lower electronic states, 4 runs (155 to 157 atoms): 64 to 1,265 s each on 16 vCPUs (AMD EPYC, Intel Xeon).", "a search for a fragment's poses with the learned potential PET-MAD (101 atoms): 301 s on 16 vCPUs (Intel Xeon).", "a search for a step's saddles with the learned potential PET-MAD, 2 runs (101 to 157 atoms): 627 to 2,701 s each on 16 vCPUs (Intel Xeon).", "a search for a fragment's poses among spectators with the learned potential PET-MAD (157 atoms): 1,496 s on 16 vCPUs (Intel Xeon).", "rev-vdW-DF2 search for a saddle and its ends in our DFT code, with the learned potential PET-MAD choosing the steps (157 atoms): 3,550 s on 16 vCPUs (Intel Xeon).", "r²SCAN+rVV10 single point on a slab in our DFT code, with a search for lower electronic states, 2 runs (155 to 157 atoms): 507 to 527 s each on 16 vCPUs (Intel Xeon).", "optB88-vdW single point on a slab in our DFT code, with a search for lower electronic states, 2 runs (155 to 157 atoms): 126 to 203 s each on 16 vCPUs (Intel Xeon).", "RPBE single point on a slab in our DFT code, with a search for lower electronic states, 2 runs (155 to 157 atoms): 59 to 130 s each on 16 vCPUs (AMD EPYC, Intel Xeon).", "rev-vdW-DF2 force constants of an adsorbate by finite differences in our DFT code (157 atoms): 767 s on 16 vCPUs (Intel Xeon)."]}